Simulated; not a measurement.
{"material": "amorphous SiO₂/largely crystalline HfO₂ with an oxide layer of 50% P and 50% Yb, at 3.6×10¹⁴ cations/cm²", "family": "thinner and thicker dipole layers between amorphous silica and largely crystalline hafnia", "design": {"dopant": "P", "codopant": "Yb", "share": 50, "cations": 4}, "added_cations_1e14_per_cm2": {"P": 1.81, "Yb": 1.81}, "method": "Learned potentials made this structure. NEP89 quenched the two films, and PET-MAD relaxed them, and then, with every mass set to 25 u, melted the middle of the stack at 5000 K, held it at 3200 K for 4.5 ps, cooled it to 1400 K in 9 ps and then to 100 K, and relaxed it. r²SCAN in VASP at 420 eV (PAW, Γ point, dipole correction) then relaxed it for up to 12 steps, towards 0.12 eV/Å. Atoms tagged 0 stayed where the potentials put them, and those tagged 2 moved as one body. A threshold shift is the vacuum step of a blank, which is the same stack with a layer of HfO₂, less this stack's. The learned potential is poor for open 4f shells, so it melted Lu in place of Yb, and only the DFT relaxation tells the two apart. There Yb is trivalent, with its 4f electrons held in the core, so their levels are left out of the gap. In trials with P alone, at eight cations a cell, no chain of bonds joined the silica to the hafnia in 3 of 16 cells. The shift of such a cell is that of two separate faces with the oxide between them, and not of a bonded gate stack. Our DFT code has no PAW file of Eu, Gd or Yb with 4f in the core, so VASP calculated these cells. The undoped ones are our DFT code's. The blank's layer has as many cations as this one. What HSE06 adds to the blank is taken from a blank with eight. No cell was tested for whether bonds still join the silica to the hafnia.", "check_against_measurements": "At this dose the method failed its check. With La, Al and Y, mean shifts from the blank were 0.165 V off, where predicting no shift gives 0.166, though the three came out in the measured order. From the stack with no layer, which wasn't the check's zero, they were 0.05 V off. The measured values were interpolated or scaled from other doses, and the other elements and quantities are unchecked at this one. No measured shift was compared for P. No measured shift was compared for Yb.", "limits": "There is no silicon channel, gate metal or fixed charge, and the layer was put at the interface by hand. The potentials have no explicit long-range electrostatics. PET-MAD's energies favour large dipoles more than r²SCAN's do, so it probably exaggerates differences between layers. The slab's free faces can set its gap. The melt's height is fixed by an assumed volume for each oxide, which the added thickness mostly repeats.", "note": "This is one small glass. Its step scatters from glass to glass by 0.6 to 1.2 V, depending on the layer, so only the mean of many is a prediction. A state's shares are of its weight inside VASP's PAW spheres, and another division would give other shares.", "zero_of_the_shifts": "The blank only adds HfO₂ to HfO₂, which should shift nothing, yet its vacuum step lies 0.21 ± 0.05 V from that of the stack with no layer, for an unknown cause. So the zero of these shifts is unsure by about that much, and those from the blank were mostly more negative than the measured ones. This layer's mean shift is negative from the blank and positive from the stack with no layer, so the calculation doesn't show which way it moves a threshold.", "threshold_shift_of_all_cells_V": {"mean": -0.205, "standard_error": 0.078, "cells": 126, "mean_from_the_stack_with_no_layer": 0.014}, "r2SCAN": {"vacuum_step_hafnia_less_silica_eV": -1.654, "slab_gap_eV": 4.283, "highest_filled_state_shares": {"O": 0.87, "Si": 0.0, "Hf": 0.09, "Yb": 0.03, "P": 0.0}, "lowest_empty_state_shares": {"O": 0.14, "Si": 0.0, "Hf": 0.86, "Yb": 0.0, "P": 0.0}, "threshold_shift_V": 0.382, "largest_force_left_eV_per_angstrom": 0.085, "dopants": {"P": {"effective_coordination_number": 3.9, "oxygen_bond_angstrom": 1.532, "share_of_its_oxygens_on_Si": 0.12, "share_of_its_oxygens_on_Hf": 0.62}, "Yb": {"effective_coordination_number": 4.56, "oxygen_bond_angstrom": 2.171, "share_of_its_oxygens_on_Si": 0.62, "share_of_its_oxygens_on_Hf": 0.38}}, "Si_O_Si_bridges": 43, "oxygens_on_one_Si": 10, "O_O_bonds": 0}, "structure_from_the_learned_potentials": {"cell_angstrom": [10.5, 10.5, 28.0], "elements": "O Si O O O Si Si Si Si O O Si O O O O Si O O O O O O Si O Si O O O O O Si O O O O Si O O Si O O Si O Si Si O O O Si Si Si Si O Si Si O Si O O O Si Si O O O O O O O O O O Hf O O O Hf Hf Hf O O O Hf O O O O Hf Hf Hf Hf O Hf Hf O O O O O Hf Hf O O O Hf Hf Hf O O O O O O O Hf O O O O O O O Hf O O Hf Hf Hf O O Hf O O O O Hf O O O O O O Hf O Yb O P O O Yb P O O O O", "tags": "100111011111110000011000110101110111101010111000010100011101000001110001222211122121211111112122112221212221222211121112211212122111221122112212111111111111", "positions_angstrom": [[4.361, 9.427, 11.823], [4.524, 10.298, 5.741], [1.972, 4.996, 6.287], [3.16, 10.415, 9.684], [3.673, 3.722, 10.9], [3.892, 3.307, 15.09], [3.104, 3.962, 6.858], [1.085, 7.45, 14.41], [5.783, 9.135, 11.068], [0.863, 8.404, 10.234], [9.765, 6.384, 10.331], [0.639, 8.944, 11.74], [3.584, 1.365, 11.79], [7.52, 2.851, 10.189], [4.598, 0.019, 7.379], [3.506, 0.895, 5.078], [0.924, 6.164, 6.753], [7.426, 4.479, 6.135], [9.435, 8.549, 8.451], [1.754, 3.114, 12.747], [7.004, 10.072, 11.567], [1.912, 10.171, 6.683], [0.801, 6.593, 8.322], [9.848, 1.529, 6.086], [1.04, 7.846, 12.854], [0.077, 5.132, 11.064], [3.828, 8.836, 5.517], [8.962, 1.393, 11.908], [4.62, 3.964, 6.19], [4.253, 3.062, 13.472], [4.178, 6.138, 10.211], [10.394, 7.495, 9.303], [3.237, 8.404, 8.036], [4.762, 2.234, 15.914], [5.101, 5.753, 12.656], [10.5, 5.263, 12.664], [3.175, 10.424, 11.302], [7.57, 10.186, 7.335], [9.858, 3.69, 10.814], [2.565, 8.672, 6.562], [9.592, 9.391, 11.899], [9.697, 3.078, 6.492], [8.574, 2.898, 11.45], [6.201, 7.622, 11.3], [5.528, 6.17, 11.143], [2.15, 1.126, 5.961], [9.974, 0.565, 7.399], [9.91, 5.659, 6.369], [6.497, 2.114, 6.722], [3.134, 4.909, 9.916], [7.138, 0.727, 6.151], [8.553, 10.478, 11.281], [8.919, 4.444, 6.84], [8.658, 4.427, 8.459], [4.135, 9.626, 8.664], [7.3, 4.239, 9.391], [5.488, 9.277, 9.471], [3.226, 2.855, 12.189], [6.092, 4.233, 8.337], [1.718, 10.131, 11.92], [2.488, 2.455, 6.857], [8.942, 10.105, 8.217], [6.124, 3.7, 6.793], [1.508, 7.546, 6.079], [8.492, 1.073, 5.306], [6.764, 5.302, 10.507], [8.73, 0.164, 9.692], [1.602, 5.146, 10.429], [3.309, 4.565, 8.323], [6.03, 0.002, 5.205], [0.724, 1.404, 5.229], [7.882, 3.577, 12.698], [3.769, 2.849, 21.104], [5.519, 3.966, 21.385], [0.272, 5.376, 20.903], [5.513, 5.337, 22.854], [3.852, 9.38, 17.296], [7.144, 0.329, 18.712], [7.439, 5.936, 18.951], [7.272, 1.383, 22.495], [7.27, 0.126, 20.913], [5.28, 1.522, 18.738], [2.018, 0.086, 22.867], [1.926, 3.122, 17.636], [7.267, 8.1, 21.096], [3.793, 6.796, 17.006], [1.965, 9.389, 19.156], [8.451, 8.206, 16.852], [0.198, 5.724, 18.837], [3.85, 0.117, 18.849], [9.186, 3.315, 17.023], [0.719, 4.12, 14.121], [3.758, 5.377, 20.903], [5.708, 3.013, 17.519], [9.023, 3.964, 21.388], [9.016, 5.339, 22.855], [7.612, 2.127, 17.785], [5.585, 6.926, 18.986], [9.025, 0.087, 22.865], [5.52, 0.087, 22.868], [5.517, 9.217, 21.395], [3.974, 5.668, 18.777], [3.766, 0.125, 20.911], [0.323, 7.184, 17.243], [0.272, 2.85, 21.106], [3.763, 6.628, 22.489], [2.02, 3.967, 21.392], [0.337, 0.204, 18.705], [0.271, 0.127, 20.907], [0.266, 8.101, 21.099], [5.523, 2.53, 22.914], [2.012, 7.78, 22.918], [8.965, 4.304, 19.106], [5.564, 9.526, 19.344], [9.8, 3.222, 15.141], [3.771, 1.38, 22.495], [5.78, 4.331, 19.134], [0.466, 4.436, 17.26], [4.595, 4.768, 15.186], [2.022, 2.529, 22.922], [5.517, 7.777, 22.917], [2.131, 6.674, 18.902], [3.798, 3.97, 17.641], [7.264, 6.63, 22.484], [2.26, 8.177, 15.27], [7.262, 5.376, 20.899], [2.275, 8.082, 17.411], [9.018, 9.218, 21.391], [0.272, 1.378, 22.495], [10.479, 1.924, 17.756], [7.4, 5.91, 14.531], [5.667, 8.285, 17.08], [7.274, 2.851, 21.101], [9.013, 7.78, 22.916], [2.281, 1.338, 18.493], [1.876, 4.162, 19.339], [2.015, 9.218, 21.392], [3.765, 8.1, 21.104], [2.304, 3.243, 15.46], [1.602, 5.914, 14.611], [2.016, 5.338, 22.865], [9.021, 2.53, 22.922], [9.008, 10.058, 19.158], [0.266, 6.632, 22.488], [6.642, 9.992, 17.072], [6.255, 4.289, 13.629], [10.14, 7.954, 15.029], [7.488, 5.484, 15.954], [0.23, 9.521, 16.965], [7.072, 3.944, 16.029], [4.001, 6.733, 14.698], [9.88, 8.238, 16.555], [6.561, 6.216, 16.944], [9.084, 6.894, 19.267], [5.42, 8.049, 15.213], [8.814, 5.448, 16.705]]}, "structure_after_r2SCAN": {"cell_angstrom": [10.5, 10.5, 28.0], "elements": "O Si O O O Si Si Si Si O O Si O O O O Si O O O O O O Si O Si O O O O O Si O O O O Si O O Si O O Si O Si Si O O O Si Si Si Si O Si Si O Si O O O Si Si O O O O O O O O O O Hf O O O Hf Hf Hf O O O Hf O O O O Hf Hf Hf Hf O Hf Hf O O O O O Hf Hf O O O Hf Hf Hf O O O O O O O Hf O O O O O O O Hf O O Hf Hf Hf O O Hf O O O O Hf O O O O O O Hf O Yb O P O O Yb P O O O O", "tags": "100111011111110000011000110101110111101010111000010100011101000001110001222211122121211111112122112221212221222211121112211212122111221122112212111111111111", "positions_angstrom": [[4.449, 9.481, 11.797], [4.524, 10.298, 5.741], [1.972, 4.996, 6.287], [3.235, 10.5, 9.687], [3.907, 3.813, 10.878], [4.396, 3.646, 15.055], [3.104, 3.962, 6.858], [1.519, 7.814, 14.393], [5.879, 9.236, 11.017], [0.923, 8.487, 10.202], [9.874, 6.43, 10.386], [0.764, 9.095, 11.695], [3.817, 1.458, 11.856], [7.62, 2.914, 10.256], [4.598, 0.019, 7.379], [3.506, 0.895, 5.078], [0.924, 6.164, 6.753], [7.426, 4.479, 6.135], [9.435, 8.549, 8.451], [2.147, 3.313, 12.852], [7.078, 10.167, 11.572], [1.912, 10.171, 6.683], [0.801, 6.593, 8.322], [9.848, 1.529, 6.086], [1.308, 8.069, 12.824], [0.244, 5.198, 11.081], [3.828, 8.836, 5.517], [9.085, 1.452, 11.885], [4.62, 3.964, 6.19], [4.684, 3.295, 13.444], [4.279, 6.231, 10.16], [10.439, 7.538, 9.313], [3.237, 8.404, 8.036], [5.28, 2.649, 15.956], [5.306, 6.042, 12.636], [10.777, 5.363, 12.681], [3.301, 10.561, 11.304], [7.57, 10.186, 7.335], [10.044, 3.75, 10.809], [2.565, 8.672, 6.562], [9.7, 9.469, 11.899], [9.697, 3.078, 6.492], [8.759, 2.971, 11.45], [6.379, 7.73, 11.127], [5.636, 6.308, 11.066], [2.15, 1.126, 5.961], [9.974, 0.565, 7.399], [9.91, 5.659, 6.369], [6.497, 2.114, 6.722], [3.262, 4.961, 9.902], [7.138, 0.727, 6.151], [8.636, 10.54, 11.286], [8.919, 4.444, 6.84], [8.658, 4.427, 8.459], [4.135, 9.626, 8.664], [7.316, 4.245, 9.393], [5.522, 9.342, 9.435], [3.581, 2.989, 12.232], [6.092, 4.233, 8.337], [1.799, 10.333, 11.84], [2.488, 2.455, 6.857], [8.942, 10.105, 8.217], [6.124, 3.7, 6.793], [1.508, 7.546, 6.079], [8.492, 1.073, 5.306], [6.82, 5.326, 10.516], [8.761, 0.182, 9.688], [1.755, 5.215, 10.436], [3.309, 4.565, 8.323], [6.03, 0.002, 5.205], [0.724, 1.404, 5.229], [8.183, 3.705, 12.726], [4.45, 3.421, 21.04], [6.2, 4.538, 21.321], [0.953, 5.948, 20.839], [6.194, 5.909, 22.79], [4.471, 9.846, 17.226], [7.782, 0.794, 18.631], [8.1, 6.46, 18.851], [7.953, 1.955, 22.431], [7.951, 0.698, 20.849], [5.924, 2.001, 18.703], [2.699, 0.658, 22.803], [2.543, 3.63, 17.623], [7.948, 8.672, 21.032], [4.396, 7.282, 16.912], [2.631, 9.909, 19.106], [9.05, 8.674, 16.964], [0.873, 6.229, 18.8], [4.502, 0.603, 18.782], [9.782, 3.779, 17.11], [1.177, 4.438, 14.154], [4.438, 5.949, 20.84], [6.278, 3.492, 17.498], [9.704, 4.536, 21.324], [9.697, 5.911, 22.791], [8.22, 2.619, 17.795], [6.251, 7.466, 18.886], [9.706, 0.659, 22.801], [6.201, 0.659, 22.804], [6.198, 9.789, 21.331], [4.65, 6.211, 18.706], [4.447, 0.697, 20.847], [0.934, 7.66, 17.223], [0.953, 3.422, 21.042], [4.444, 7.2, 22.425], [2.701, 4.539, 21.328], [1.003, 0.714, 18.682], [0.952, 0.699, 20.843], [0.946, 8.673, 21.035], [6.204, 3.102, 22.85], [2.693, 8.352, 22.854], [9.644, 4.809, 19.102], [6.213, 10.052, 19.297], [10.297, 3.6, 15.232], [4.452, 1.952, 22.431], [6.445, 4.869, 19.065], [1.071, 4.931, 17.24], [5.068, 5.126, 15.089], [2.703, 3.101, 22.858], [6.198, 8.349, 22.853], [2.798, 7.208, 18.833], [4.426, 4.494, 17.631], [7.945, 7.202, 22.42], [2.765, 8.542, 15.17], [7.943, 5.948, 20.835], [2.891, 8.574, 17.343], [9.698, 9.79, 21.327], [0.952, 1.95, 22.431], [11.125, 2.445, 17.812], [7.977, 6.266, 14.456], [6.262, 8.771, 16.907], [7.954, 3.423, 21.037], [9.694, 8.352, 22.852], [2.95, 1.832, 18.406], [2.528, 4.705, 19.295], [2.696, 9.79, 21.328], [4.446, 8.672, 21.041], [2.826, 3.639, 15.489], [1.979, 6.267, 14.592], [2.697, 5.91, 22.801], [9.702, 3.102, 22.858], [9.67, 10.579, 19.121], [0.946, 7.204, 22.424], [7.238, 10.482, 16.987], [6.7, 4.72, 13.571], [10.644, 8.442, 15.069], [8.002, 5.892, 15.897], [0.838, 9.993, 16.973], [7.555, 4.389, 15.996], [4.489, 7.132, 14.634], [10.464, 8.723, 16.598], [7.094, 6.715, 16.814], [9.748, 7.368, 19.232], [5.945, 8.475, 15.063], [9.287, 5.879, 16.738]]}, "run_times": ["melt and quench of 2 cells with the learned potential PET-MAD, 64 runs (156 atoms): 1,892 to 5,159 s each on 4 vCPUs (AMD EPYC, Intel Xeon).", "r²SCAN relaxation in VASP, 128 runs (156 atoms): 728 to 9,802 s each on 16 vCPUs (AMD EPYC, Intel Xeon).", "HSE06 single point in VASP, 4 runs (156 atoms): 1,035 to 1,265 s each on 16 vCPUs (AMD EPYC, Intel Xeon)."]}